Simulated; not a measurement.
{"formula": "FePdPt2", "space_group": "P4/mmm", "property": "Bader charges", "method": {"name": "r²SCAN, with Bader's analysis of the density", "program": "our DFT code", "known_error": "In our tests on over 100 crystals, our DFT code's and VASP's mean charges of an element differed by 0.01 e in the median, and by about 0.3 e at most, in perchlorates, where our DFT code's match a calculation with all the electrons."}, "notes": ["A Bader charge is not an oxidation state: in a salt it's usually smaller, and in an alloy it also counts how the atoms share the space.", "Our own script averages the atoms' charges, and gives any maximum of the density on a bond between two like atoms of a non-metal or metalloid to those atoms.", "Electrons between the atoms, as in an electride, count as an atom's unless the density has a maximum there.", "The values leave out spin–orbit coupling.", "The remaining notes are on the crystal's structure and ground state.", "r²SCAN can give a metal moments that are too large, or that the real one lacks, and can choose the wrong order."], "caution": "The crystal's structure or ground state is in some doubt; see the notes after the results.", "structure": {"cell": {"a": 2.741, "c": 7.73}, "sites": [["Fe", "1a", 0, 0, 0], ["Pd", "1b", 0, 0, 0.5], ["Pt", "2h", 0.5, 0.5, 0.2334]], "relaxed_in": "r²SCAN", "starting_structure": "a calculated one from the Alexandria database"}, "values": {"mean_charges_e": {"Fe": 0.87, "Pd": 0.07, "Pt": -0.47}, "mean_basin_volumes_Å3": {"Fe": 9.6, "Pd": 14.4, "Pt": 17.0}}, "ground_state": {"method": "r²SCAN", "program": "our DFT code", "energy_above_hull_meV_per_atom": 0, "magnetic_order": "ferromagnetic", "kind_of_order_is_decided_in_this_method": false}, "notes_on_the_results": {"notes": ["The remaining notes are on the crystal's structure and ground state.", "The magnetic order is undecided, since the lowest states are too close to rank with confidence."]}, "run_times": {"this_property": ["Our DFT code, r²SCAN single point with Bader charges (4 atoms, 3,456 k-points, spin-polarised): 82 s on 4 vCPUs (AMD EPYC)."]}}